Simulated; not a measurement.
{"formula": "Ag2HgSeCl2", "space_group": "Cmc2_1", "property": "relaxed structure and formation energy", "method": {"name": "r²SCAN+rVV10", "program": "dft"}, "notes": ["The values with spin–orbit coupling rest on a further run, with no atom moved. All the others leave it out.", "The hull is built from a list of measured and predicted phases of these elements, in the same method. Most of those were relaxed by a learned potential and then loosely by DFT, which in a few left the potential's cell as it was.", "In our tests the cohesive energies of 22 transition metals missed by 0.4 eV per atom on average, and a compound carries its elements' errors in proportion.", "Our list of phases has no other structure of this formula, so none was compared.", "r²SCAN+rVV10 puts Cu's and Ag's filled d levels too high, so such a compound's gap is typically 1 to 2 eV too narrow, and can close."], "caution": "Some of these results are doubtful; see the notes after them.", "structure": {"cell": {"a": 14.876, "b": 6.033, "c": 6.386}, "sites": [["Ag", "8b", 0.1678, 0.1138, 0], ["Hg", "4a", 0, 0.4872, 0.3944], ["Se", "4a", 0, 0.1812, 0.1319], ["Cl", "8b", 0.1714, 0.306, 0.6265]], "relaxed_in": "r²SCAN+rVV10", "before_relaxation": {"source": "a calculated one, made by putting other elements into a structure from the Materials Project or the Crystallography Open Database and relaxing it with the learned potential PET-OMat", "space_group": "Cmc2_1", "cell": {"a": 14.065, "b": 7.14, "c": 7.042}, "sites": [["Ag", "8b", 0.178, 0.1393, 0], ["Hg", "4a", 0, 0.4953, 0.3395], ["Se", "4a", 0, 0.2498, 0.085], ["Cl", "8b", 0.1689, 0.2079, 0.6234]]}}, "values": {"formation_energy_eV_per_atom": -0.52, "energy_above_hull_meV_per_atom": 29, "cohesive_energy_eV_per_atom": 2.59, "band_gap_eV": 1.42, "gap_is_direct": false, "least_direct_gap_eV": 1.81, "density_g_per_cm3": 6.56, "volume_Å3_per_atom": 23.88, "magnetic_order": "none", "formation_energy_with_spin_orbit_eV_per_atom": -0.518, "band_gap_with_spin_orbit_eV": 1.41, "least_direct_gap_with_spin_orbit_eV": 1.8, "dimensions_of_bonding": 3, "is_polar": true, "nearest_neighbours_Å": {"Hg–Se": 2.49, "Ag–Cl": 2.57}, "neighbours": {"Ag": "3 Cl (1 at 2.57, 1 at 2.65 and 1 at 2.66 Å) and 1 Se at 2.67 Å [AgCl₃Se, with angles of 94 to 138°]", "Hg": "2 Se at 2.49 and 2.51 Å (175° apart), 2 Cl at 3.15 Å and 2 Hg at 3.20 Å [HgSe₂Cl₂, with angles of 90, 93, 108 and 175°; 2 more Cl at 3.31 Å]", "Se": "2 Hg at 2.49 and 2.51 Å and 2 Ag at 2.67 Å", "Cl": "3 Ag (1 at 2.57, 1 at 2.65 and 1 at 2.66 Å) and 1 Hg at 3.15 Å"}, "shortest_distances_of_other_pairs_Å": {"Ag–Ag": 3.48, "Ag–Hg": 3.53}, "lowest_mixture_of_other_formulas": [{"formula": "AgCl", "space_group": "Fm-3m", "share_of_atoms": 0.389, "formation_energy_eV_per_atom": -0.673, "structure_is_from": "the Materials Project"}, {"formula": "Hg3Se2Cl2", "space_group": "I2_13", "share_of_atoms": 0.389, "formation_energy_eV_per_atom": -0.589, "structure_is_from": "the Materials Project"}, {"formula": "Ag5Se2Cl", "space_group": "Pnma", "share_of_atoms": 0.222, "formation_energy_eV_per_atom": -0.264, "structure_is_by_analogy": true}], "energy_above_that_mixture_meV_per_atom": 29}, "notes_on_the_results": {"notes": ["DFT reaches this structure both by itself and after a learned potential has taken the relaxation's first steps. No distortion of lower symmetry was looked for, except any that an order of spins or orbitals brings, so the crystal may be unstable against one.", "The crystal's relaxation moved far from the starting structure.", "Through its 1 Se and 3 Cl, Ag shares corners with 7 Ag (Ag–Cl/Se–Ag 82 to 139°) and 5 Hg. Through its 2 Se and 2 Cl, Hg shares corners with 10 Ag and 2 Hg (Hg–Se–Hg 79°).", "The formation energy is relative to fcc Ag, solid Hg, trigonal Se and Cl₂ molecules.", "No moments survive from a start with parallel spins.", "The band gap is indirect, from a point near k = (0, 0.54, 0) to Γ. The least direct gap lies at Γ. Here k is in the reciprocal axes of the conventional cell."], "on_the_method": {"known_error": "On compounds with a large volume per atom in our tests, it missed measured formation enthalpies by 0.06 eV per atom and volumes by 1.7% on average. Its competing phases and elements may have used any of our builds. Put on one zero, their energies agreed within 0.13 meV per atom in nine of ten, but about one magnetic run in fifty ended in another state."}}, "run_times": {"relaxation_and_ground_state": ["The learned potential PET-MAD, first guess at the structure, which DFT may not use (12 atoms): 19 s on 4 vCPUs (AMD EPYC).", "r²SCAN+rVV10 single point, 4 runs (12 atoms): from 22 s (24 k-points) to 60 s (144 k-points) on 4 vCPUs (Intel Xeon), summing to 2.9 min.", "r²SCAN+rVV10 relaxation, 3 runs (12 atoms): from 27 s (24 k-points, 2 steps) to 42 s (36 k-points, 8 steps) on 4 vCPUs (Intel Xeon), summing to 1.7 min.", "r²SCAN+rVV10 single point with band energies (12 atoms, 36 k-points, bands at 64 k-points): 9 s on 16 vCPUs (AMD EPYC).", "r²SCAN+rVV10 single point with band energies (12 atoms, 36 k-points, bands at 11 k-points): 35 s on 4 vCPUs (Intel Xeon).", "r²SCAN+rVV10+SOC single point with band energies (12 atoms, 24 k-points, bands at 11 k-points): 9 s on 16 vCPUs (AMD EPYC).", "Together these used 27 vCPU-minutes."]}}